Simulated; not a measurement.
{"formula": "CdZn3O4", "space_group": "Pmn2_1", "property": "point defect", "of": {"defect": "interstitial Cd"}, "method": {"name": "HSE06 supercell at one k-point, with the atoms held where r²SCAN left them after a search in PBEsol, and corrected for its size", "program": "VASP 6.6.1, with our DFT code for the band gap and the permittivities, and pydefect 0.10.1 for the correction"}, "notes": ["Charges from +2 to 0 were calculated, in a supercell of 64 atoms whose images lie 10.3 Å apart. There, at one mean-value k-point, away from Γ, VASP relaxed six defect structures with PBEsol, and then, with r²SCAN, the best at each charge that the defect held. A relaxation stops, often at its first step in the second functional, once it is predicted to gain under 4 meV more in the first or 8 meV in the second, and that gain is counted. One that runs out of steps may have up to 50 meV left. The size correction (after Kumagai and Oba) uses a static permittivity of 9.7 to 10.6 by axis.", "Only its likeliest places were calculated, so a lower one may have been missed. Only the nearest neighbours are listed, so longer bonds may be left out.", "A shallow level's depth isn't the hybrid's own, since the model takes its mass and permittivity from the study in r²SCAN.", "The remaining notes are on the crystal's structure and ground state.", "The gap of an oxide of Zn, Cd, In or tetravalent Sn in r²SCAN is often half the real one."], "caution": "Some of these results are doubtful; see the notes after them.", "values": {"host_band_gap_eV": 1.99, "stable_charges": [2, 1, 0], "further_charges_may_be_stable": true, "transition_levels": [{"charges": "+2/+1", "above_valence_band_eV": 1.89, "below_conduction_band_eV": 0.09, "kind": "shallow donor"}, {"charges": "+1/0", "above_valence_band_eV": 1.96, "below_conduction_band_eV": 0.02, "kind": "shallow donor"}]}, "structure": {"cell": {"a": 6.657, "b": 5.757, "c": 5.338}, "sites": [["Cd", "2a", 0, 0.1637, 0], ["Zn", "2a", 0, 0.8226, 0.4986], ["Zn", "4b", 0.2486, 0.3361, 0.5005], ["O", "2a", 0, 0.1585, 0.583], ["O", "2a", 0, 0.8025, 0.129], ["O", "4b", 0.2325, 0.6545, 0.6319]], "relaxed_in": "r²SCAN", "starting_structure": "a calculated one from the Alexandria database"}, "ground_state": {"method": "r²SCAN", "program": "our DFT code", "energy_above_hull_meV_per_atom": 25, "magnetic_order": "none"}, "notes_on_the_results": {"notes": ["VASP then ran HSE06 on two of the defect's structures and on the perfect cell, with the atoms held. Those are the states that were stable in r²SCAN or might become so, and the hybrid hasn't tested any other charge. The valence-band top is the perfect cell's highest level, moved by r²SCAN's step from its k-point to the true top, and the gap of 2.0 eV is HSE06's by our DFT code.", "As the Fermi level rises through the gap, the defect's charge goes from +2 to +1, then 0. (+2/+1) is shallow: no deeper state of its electron was found, and a hydrogen-like model with a calculated band mass of 0.17 free-electron masses binds it by roughly 0.091 eV. (+1/0) is shallow: no deeper state of its electron was found, and a hydrogen-like model with a calculated band mass of 0.17 free-electron masses binds it by roughly 0.023 eV. No negative state was found to be stable in the gap.", "Counting from the valence-band top, the study from r²SCAN's energies, in the same gap, has (+2/+1) shallow, about 0.091 eV from the conduction-band bottom by a hydrogen-like model; (+1/0) shallow, about 0.023 eV from the conduction-band bottom by a hydrogen-like model.", "At a charge of +2, it has 5 O at 2.11 to 2.50 Å, and one Zn atom has moved 1.2 Å away from it.", "In HSE06 some of the charge is in a band at a charge of +1, so that state is left out.", "No run was made at a negative charge, since the search stops where PBEsol shows no level of the defect's own for more electrons, so such a state isn't ruled out.", "These further numbers aren't settled. A state at a charge of +1 isn't counted, since some of the charge is in a band. If it is counted, then by HSE06's own states, at +2 and +1, (+2/+1) lies 0.14 eV inside the conduction band. The energy of so spread an electron depends on the cell. At its one k-point, the perfect crystal's lowest empty level lies 0.94 eV above the conduction-band bottom, and the electron gains up to 0.16 eV by exchange with itself.", "The remaining notes are on the crystal's structure and ground state.", "Learned potentials relaxed some other structures of this formula and put them higher, and DFT didn't calculate them, so one may still be lower."], "on_the_method": {"known_error": "This sort of defect wasn't checked systematically, but donors' levels deeper than 0.1 eV were 0.3 eV from measured ones on average, and anion vacancies' 0.5 eV."}}, "run_times": {"this_property": ["Our DFT code, r²SCAN single point (16 atoms, 48 k-points): 13 s on 4 vCPUs (Intel Xeon).", "Our DFT code, HSE06 single point (16 atoms, 90 k-points): 2.0 min on 16 vCPUs (Intel Xeon).", "Our DFT code, r²SCAN single point with band energies (16 atoms, 108 k-points, bands at 4 k-points): 26 s on 4 vCPUs (Intel Xeon).", "Our DFT code, r²SCAN DFPT Γ-point phonons, permittivity and Born charges with their ground state (16 atoms, 200 k-points, 990-point k-mesh for the density and further k-points of its own for the field's response): 4.9 min on 16 vCPUs (AMD EPYC).", "pydefect, finite-size charge corrections, 7 runs: 1 to 3 s each on 4 vCPUs (AMD EPYC), summing to 13 s.", "Its runs, timed or not, include those on the perfect crystal, and the semilocal search for the defect's structures."]}}